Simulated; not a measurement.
{"formula": "As2Se3", "space_group": "P-3m1", "property": "surface energy and band edges", "of": {"face": "(1 0 -1 1)", "termination": "As, with 3 Se at 1.49 Å beneath it as cut"}, "method": {"name": "r²SCAN+rVV10 on a slab, with HSE06 for the band edges that are marked so", "program": "dft", "known_error": "In our tests on ten faces, ionisation energies were on average 0.4 eV off in HSE06 and 0.8 in r²SCAN, and up to 1.1 and 1.7 too low (MgO), and seven faces' affinities 0.3 and 0.4 eV off on average, and up to 0.9 and 1.2; the surface energy is untested."}, "notes": ["Layers, chains or molecules can stay where the learned potential left them, with forces under the limit, so the outer atoms' moves are unsure.", "The cut parts a slightly buckled plane of atoms, and a face that ends in the whole plane can have very different values.", "The cut breaks 15.8 As–Se (2.62 to 2.79 Å) bonds per nm², for the two new faces together.", "The slab is bare and stoichiometric. A learned potential (PET-OMat) chose its cut and starting positions, from which r²SCAN+rVV10 relaxed it, with its middle held. A reconstruction may have been missed."], "caution": "Some of these results are doubtful; see the notes after them.", "values": {"surface_energy_J_per_m2": 0.25, "ionisation_energy_eV": 5.05, "electron_affinity_eV": 4.4, "ionisation_energy_hse06_eV": 5.16, "electron_affinity_hse06_eV": 4.26, "gap_at_face_eV": 0.66, "tensile_surface_stress_averaged_over_directions_N_per_m": 0.3, "outer_atoms_move_out_from_slab_middle_A": {"As": -0.18}}, "structure": {"cell": {"a": 3.764, "c": 9.514}, "sites": [["As", "2d", "1/3", "2/3", 0.1845], ["Se", "1a", 0, 0, 0], ["Se", "2d", "1/3", "2/3", 0.6623]], "relaxed_in": "r²SCAN+rVV10", "starting_structure": "a calculated one from the Alexandria database", "slab": {"atoms": 35, "thickness_A": 21.6, "surface_cell": {"a": 3.76, "b": 10.23, "gamma": 79.4}}}, "ground_state": {"method": "r²SCAN+rVV10", "program": "dft", "energy_above_hull_meV_per_atom": 39, "magnetic_order": "none"}, "notes_on_the_results": {"notes": ["Relaxed in a learned potential, the crystal itself gains a little by distorting, which may have lowered this surface energy by up to 0.02 J/m².", "The remaining notes are on the crystal's structure and ground state.", "The crystal lies 39 meV per atom above another structure of this formula, a measured one (COD 9011471) in space group P2_1/c.", "At its size, the gap in r²SCAN+rVV10 is typically 20 to 40% too narrow, by our tests, and can be under half the real one."]}, "run_times": {"this_property": ["The learned potential PET-OMat, first guess at the structure, which DFT may not use (5 atoms): 10 s on 4 vCPUs (AMD EPYC).", "The learned potential PET-OMat, screening and relaxations of candidate slabs, 3 runs (at most 128 atoms): from 34 s (1 face) to 81 s (14 faces) on 16 vCPUs, summing to 3.1 min.", "r²SCAN+rVV10 relaxation in a fixed cell (10 atoms, 36 k-points, cell with vacuum, 4 steps): 18 s on 4 vCPUs (Intel Xeon).", "r²SCAN+rVV10 relaxation in a fixed cell, 5 runs (cell with vacuum): from 7 s (15 atoms, 36 k-points, 2 steps) to 2.2 min (35 atoms, 18 k-points, 9 steps) on 16 vCPUs (Intel Xeon), summing to 5.1 min.", "r²SCAN+rVV10 single point, 7 runs: from 4 s (10 atoms, 25 k-points, cell with vacuum) to 30 s (25 atoms, 10 k-points, cell with vacuum) on 4 vCPUs (Intel Xeon), summing to 90 s.", "r²SCAN+rVV10 single point, 4 runs (24 k-points, cell with vacuum): from 28 s (25 atoms) to 51 s (45 atoms) on 16 vCPUs (Intel Xeon), summing to 2.4 min.", "r²SCAN+rVV10 single point with band energies, 3 runs (cell with vacuum): from 12 s (15 atoms, 64 k-points, bands at 16 k-points) to 1.8 min (45 atoms, 24 k-points, bands at 26 k-points) on 16 vCPUs (Intel Xeon), summing to 3.2 min.", "r²SCAN+rVV10 single point with band energies, 2 runs (5 atoms, bands at 1 k-point): 7 s (144 k-points) and 8 s (192 k-points) on 4 vCPUs (Intel Xeon).", "HSE06 single point with band energies (5 atoms, 144 k-points, bands at 5 k-points): 17 s on 16 vCPUs (AMD EPYC).", "HSE06 single point, 2 runs (cell with vacuum): 19 s (10 atoms, 25 k-points) and 2.3 min (25 atoms, 10 k-points) on 16 vCPUs (Intel Xeon).", "Together these used 4.6 vCPU-hours.", "These runs were for 3 cuts of its faces together."]}}